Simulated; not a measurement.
{"formula": "Fe4NiPd3", "space_group": "C2/m", "property": "Bader charges", "method": {"name": "r²SCAN, with Bader's analysis of the density", "program": "our DFT code", "known_error": "In our tests on over 100 crystals, our DFT code's and VASP's mean charges of an element differed by 0.01 e in the median, and by about 0.3 e at most, in perchlorates, where our DFT code's match a calculation with all the electrons."}, "notes": ["Sites are numbered by element in the order of the structure's list, and are given only where an element's atoms differ by 0.05 e or more.", "A Bader charge is not an oxidation state: in a salt it's usually smaller, and in an alloy it also counts how the atoms share the space.", "Our own script averages the atoms' charges, and gives any maximum of the density on a bond between two like atoms of a non-metal or metalloid to those atoms.", "Electrons between the atoms, as in an electride, count as an atom's unless the density has a maximum there.", "The remaining notes are on the crystal's structure and ground state.", "r²SCAN puts the magnetic metals Cr, Fe and Co too low in energy beside many of their compounds, so one that has been made can seem unstable, most of all where that element is among its competing phases.", "r²SCAN can give a metal moments that are too large, or that the real one lacks, and can choose the wrong order."], "values": {"mean_charges_e": {"Fe": 0.36, "Ni": -0.01, "Pd": -0.47}, "charges_of_unlike_sites_e": {"Fe1": 0.25, "Fe2": 0.47, "Pd1": -0.31, "Pd2": -0.56}, "mean_basin_volumes_Å3": {"Fe": 11.5, "Ni": 11.9, "Pd": 15.7}}, "structure": {"cell": {"a": 17.353, "b": 2.747, "c": 4.421, "beta": 94.98}, "sites": [["Fe", "4i", 0.2425, 0, 0.2457], ["Fe", "4i", 0.3792, 0, 0.8097], ["Ni", "2a", 0, 0, 0], ["Pd", "2d", 0, 0.5, 0.5], ["Pd", "4i", 0.1324, 0, 0.7005]], "relaxed_in": "r²SCAN", "starting_structure": "a calculated one from the Alexandria database"}, "ground_state": {"method": "r²SCAN", "program": "our DFT code", "energy_above_hull_meV_per_atom": 80, "magnetic_order": "ferromagnetic"}, "run_times": {"this_property": ["Our DFT code, r²SCAN single point with Bader charges (8 atoms, 900 k-points, spin-polarised): 54 s on 16 vCPUs (AMD EPYC)."]}}